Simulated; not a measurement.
{"formula": "SrMg2Ti2O7", "space_group": "Imm2", "property": "phonon spectrum", "method": {"name": "harmonic phonons by finite displacements in r²SCAN", "program": "Our DFT code for the forces and phonopy 4.13 for the interpolation, with our own scripts for the force constants and sums", "known_error": "In our tests of r²SCAN, 11 of 136 crystals with a measured structure had an imaginary mode, and in 7 crystals whose lowest mode was at 20i to 73i cm⁻¹, VASP's lay within 9 cm⁻¹ of it."}, "notes": ["The force constants are from frozen waves at 5 distinct wavevectors, on a superlattice that is at least 7 Å across.", "The LO–TO splitting is from Born charges and ε∞ found by perturbation theory in our DFT code with r²SCAN.", "The optical frequencies at Γ are without the shift of the longitudinal modes.", "The zone's boundary is listed only where a wave doubles the cell.", "The dispersion's lines are in the reciprocal axes of the conventional cell, and run from Γ up to the wave that doubles the primitive cell. A point with * is interpolated, which is least sure for the lowest branches, and can make a real mode imaginary. At ζ = 0 the longitudinal modes have their shift for that direction. On a superlattice under 10 Å across, a low mode with * can be off by half or more, as one was in our test of HfVGe.", "A negative frequency is an imaginary one.", "Wavevectors q are in the reciprocal axes of the conventional cell. After ≡ comes the shortest equivalent one.", "The remaining notes are on the crystal's structure and ground state.", "The gap in r²SCAN is typically 20 to 30% too narrow, by our tests."], "caution": "Some of these results are doubtful; see the notes after them.", "structure": {"cell": {"a": 3.959, "b": 16.518, "c": 4.071}, "sites": [["Sr", "2a", 0, 0, 0], ["Mg", "4d", 0, 0.2502, 0.4616], ["Ti", "4d", 0, 0.3859, 1.0019], ["O", "2b", 0, 0.5, 0.9427], ["O", "4d", 0, 0.1177, 0.459], ["O", "4d", 0, 0.2671, 0.9584], ["O", "4d", 0, 0.3834, 0.4473]], "relaxed_in": "r²SCAN", "starting_structure": "a calculated one from the Alexandria database"}, "values": {"has_imaginary_modes": true, "most_imaginary_frequency_cm-1": -133, "most_imaginary_at": "Γ", "highest_frequency_cm-1": 854, "optical_frequencies_at_gamma_cm-1": [-133, -84, 120, 135, 136, 170, 192, 211, 240, 247, 254, 276, 286, 299, 304, 314, 322, 348, 370, 387, 414, 467, 472, 477, 491, 521, 553, 587, 588, 593, 630, 631, 781], "highest_longitudinal_frequency_at_gamma_cm-1": 854, "frequencies_at_zone_boundary_cm-1": {"q = (0, 0, 1) ≡ (0, 1, 0)": [-116, -87, 81, 98, 107, 110, 111, 156, 167, 175, 189, 193, 243, 256, 280, 281, 299, 316, 333, 340, 362, 390, 414, 451, 455, 476, 489, 526, 537, 566, 587, 602, 608, 631, 713, 850], "q = (0, 1/2, 1/2)": [-104, -81, 70, 111, 111, 147, 168, 189, 198, 217, 251, 269, 276, 295, 299, 311, 328, 328, 342, 357, 364, 377, 423, 423, 446, 449, 463, 494, 511, 587, 608, 608, 614, 671, 803, 825], "q = (1/2, 1/2, 0)": [76, 107, 132, 154, 172, 179, 200, 218, 235, 261, 267, 271, 312, 320, 323, 333, 343, 350, 352, 393, 399, 440, 441, 469, 469, 499, 500, 515, 516, 528, 573, 575, 638, 643, 717, 796], "q = (1/2, 0, 1/2)": [96, 101, 116, 143, 146, 149, 172, 176, 192, 246, 278, 286, 311, 322, 326, 330, 373, 376, 393, 406, 419, 430, 439, 447, 454, 470, 476, 506, 574, 584, 592, 601, 629, 656, 798, 828]}, "dispersion_cm-1": {"(ζ, 0, 0)": {"ζ = 0": [-84, 0, 0, 0, 120, 135, 135, 170, 192, 211, 217, 240, 254, 276, 285, 299, 304, 314, 322, 348, 370, 387, 404, 414, 467, 477, 491, 521, 553, 575, 588, 593, 630, 631, 760, 781], "ζ = 1/2*": [75, 107, 131, 158, 170, 179, 198, 218, 235, 262, 266, 272, 312, 317, 329, 329, 344, 347, 355, 388, 402, 438, 449, 456, 475, 499, 502, 514, 517, 528, 573, 576, 637, 644, 716, 796], "ζ = 1": [-116, -87, 81, 98, 107, 110, 111, 156, 167, 175, 189, 193, 243, 256, 280, 281, 299, 316, 333, 340, 362, 390, 414, 451, 455, 476, 489, 526, 537, 566, 587, 602, 608, 631, 713, 850]}, "(0, ζ, 0)": {"ζ = 0": [-133, -84, 0, 0, 0, 120, 136, 145, 170, 192, 211, 240, 247, 254, 286, 299, 304, 314, 322, 337, 348, 370, 413, 467, 472, 477, 485, 491, 529, 587, 588, 593, 630, 631, 698, 854], "ζ = 1/2*": [-125, -85, 48, 54, 74, 115, 133, 149, 164, 190, 192, 233, 242, 253, 282, 287, 301, 314, 327, 343, 354, 380, 414, 459, 460, 478, 485, 511, 532, 577, 587, 599, 618, 631, 707, 852], "ζ = 1": [-116, -87, 81, 98, 107, 110, 111, 156, 167, 175, 189, 193, 243, 256, 280, 281, 299, 316, 333, 340, 362, 390, 414, 451, 455, 476, 489, 526, 537, 566, 587, 602, 608, 631, 713, 850]}, "(0, 0, ζ)": {"ζ = 0": [-133, -84, 0, 0, 0, 135, 136, 138, 170, 193, 211, 247, 247, 257, 276, 286, 299, 304, 314, 322, 370, 387, 398, 414, 472, 475, 477, 521, 541, 553, 587, 593, 626, 631, 781, 805], "ζ = 1/2*": [-104, -81, 70, 110, 111, 156, 159, 190, 198, 217, 253, 267, 277, 297, 298, 310, 329, 331, 341, 357, 365, 376, 423, 425, 438, 449, 476, 483, 519, 577, 608, 608, 621, 669, 803, 825], "ζ = 1": [-116, -87, 81, 98, 107, 110, 111, 156, 167, 175, 189, 193, 243, 256, 280, 281, 299, 316, 333, 340, 362, 390, 414, 451, 455, 476, 489, 526, 537, 566, 587, 602, 608, 631, 713, 850]}}, "density_of_states": {"bin_width_cm-1": 50, "percent_of_modes": [1, 5, 7, 9, 8, 9, 11, 9, 8, 8, 7, 5, 5, 2, 1, 2, 3, 0], "percent_imaginary": 1.2}, "mean_frequency_cm-1": null, "zero_point_energy_meV_per_atom": null, "vibrational_entropy_J_per_K_mol_atoms": null, "isochoric_heat_capacity_J_per_K_mol_atoms": null}, "ground_state": {"method": "r²SCAN", "program": "our DFT code", "energy_above_hull_meV_per_atom": 39, "magnetic_order": "none"}, "notes_on_the_results": {"notes": ["There are imaginary modes at 3 of the 5 wavevectors that were calculated. The lowest calculated mode is 133i cm⁻¹ at Γ. It has 51% of its kinetic energy on Ti and 41% on O, and moves the atoms mostly along a. So the crystal would distort at 0 K, unless zero-point motion prevents it. Heat can make such a structure stable, which harmonic phonons can't show.", "The sums over the modes don't count as values, since they need every mode to be real. With every imaginary mode, which is 1.2% of all, taken as a real one of the same size, the sums over the zone give a mean frequency of 370 cm⁻¹, a zero-point energy of 68.9 meV per atom, and at 298 K an entropy of 18.1 and a heat capacity of 18.8 J/(K·mol of atoms). The lowest gap in the spectrum runs from 671 to 698 cm⁻¹."]}, "run_times": {"this_property": ["Our DFT code, r²SCAN single point, 25 runs (12 atoms, 192 k-points): 23 to 31 s each on 4 vCPUs (AMD EPYC), summing to 11 min.", "Our DFT code, r²SCAN single point, 73 runs (24 atoms, 96 k-points): 12 to 21 s each on 16 vCPUs (AMD EPYC), summing to 20 min.", "Our DFT code, r²SCAN DFPT permittivity and Born charges with their ground state (12 atoms, 64 k-points, further k-points of its own for the field's response): 15 s on 16 vCPUs (AMD EPYC).", "phonopy, phonon spectrum and thermal properties from given force constants (12 atoms): 5 s on 4 vCPUs (AMD EPYC).", "phonopy, phonon density of states from given force constants (12 atoms): 3 s on 4 vCPUs (AMD EPYC).", "phonopy, phonon dispersion from given force constants (12 atoms): 1 s on 4 vCPUs (AMD EPYC).", "Together these used 6.1 vCPU-hours."]}}